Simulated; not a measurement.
{"formula": "Na2Ni(SO4)2·4H2O", "space_group": "P2_1/c", "property": "effective masses", "method": {"name": "r²SCAN+U without spin–orbit coupling or phonons, as the bare bands' conductivity masses, averaged over each edge's carriers at 300 K", "program": "The DFT code and BoltzTraP2 26.3.1"}, "notes": ["A carrier's mass is the harmonic mean over directions.", "The distance to the next band is the least at one k-point, among the states within 0.1 eV of the edge.", "A density-of-states mass is that of one band with both spins which would hold as many carriers.", "The moments are held in their order, which a real crystal may have lost at 300 K. Another order, even of nearly the same energy, can halve or double a heavy mass.", "Values are capped at 50 mₑ. A heavier mass is only rough, and the interpolation's noise can make it far too light.", "These masses can depend strongly on the U, and with the same U two codes differed by a quarter in one of our tests. Real carriers in such a crystal may hop as small polarons, which are left out.", "Coordinates of k are in the reciprocal axes of the conventional cell.", "The remaining notes are on the crystal's structure and ground state.", "In our tests on oxides of divalent Mn or Ni, the gap in r²SCAN with a U was mostly too narrow, by up to 1.8 eV.", "r²SCAN+U can choose the wrong magnetic order, or give one to a crystal that really has none."], "caution": "Some of these results are doubtful; see the notes after them.", "structure": {"cell": {"a": 5.468, "b": 8.162, "c": 11.006, "beta": 99.78}, "sites": [["Na", "4e", 0.1215, 0.0726, 0.3637], ["Ni", "2a", 0, 0, 0], ["H", "4e", 0.2361, 0.7249, 0.0122], ["H", "4e", 0.2208, 0.6364, 0.3432], ["H", "4e", 0.2308, 0.0551, 0.8202], ["H", "4e", 0.3233, 0.6925, 0.637], ["S", "4e", 0.3771, 0.2146, 0.6365], ["O", "4e", 0.1211, 0.5354, 0.336], ["O", "4e", 0.1736, 0.7126, 0.5764], ["O", "4e", 0.2113, 0.0846, 0.5796], ["O", "4e", 0.3207, 0.1272, 0.0718], ["O", "4e", 0.3571, 0.2314, 0.7696], ["O", "4e", 0.3589, 0.6737, 0.87]], "relaxed_in": "r²SCAN+U (U = 2.4 eV on Ni)", "starting_structure": "a measured one from the Crystallography Open Database"}, "values": {"electron_mass_mₑ": "over 50", "electron_masses_by_direction_mₑ": {"along b": "over 50", "at 21° from a": "over 50", "at 2° from [101]": "over 50"}, "electron_density_of_states_mass_mₑ": 24, "effective_density_of_conduction_states_at_300_K_per_cm3": 3e+21, "conduction_bottom_at": "zone-boundary point k = (0.5, 0, 0)", "distance_to_the_next_conduction_band_of_its_spin_eV": 0.0, "distance_to_the_conduction_bottom_of_the_other_spin_eV": 0.94, "hole_mass_mₑ": 15, "hole_masses_by_direction_mₑ": {"along a": 9.5, "along b": 12, "normal to the ab plane": "over 50"}, "hole_density_of_states_mass_mₑ": 9.3, "effective_density_of_valence_states_at_300_K_per_cm3": 7.2e+20, "valence_top_at": "zone-boundary point k = (0.5, 0.5, −0.5)", "distance_to_the_next_valence_band_of_its_spin_eV": 0.0, "distance_to_the_valence_top_of_the_other_spin_eV": 0.07}, "ground_state": {"method": "r²SCAN+U", "program": "dft", "energy_above_hull_meV_per_atom": 0, "magnetic_order": "ferromagnetic", "kind_of_order_is_decided_in_this_method": false}, "notes_on_the_results": {"notes": ["Electrons, whose edge lies at the zone-boundary point k = (0.5, 0, 0): 280 mₑ along b, 610 at 21° from a and 820 at 2° from [101], with a harmonic mean of 460. Their density-of-states mass, that of one band with both spins which would hold as many carriers as all their valleys do, is 24.3 mₑ. At the edge's own wavevector, the next band of its spin lies 0.01 eV higher. Among the states within 0.1 eV of the edge, that vertical distance falls to zero. The other spin's edge lies about 0.94 eV higher.", "Holes, whose edge lies at the zone-boundary point k = (0.5, 0.5, −0.5): 9.53 mₑ along a, 11.6 along b and 75 normal to the ab plane, with a harmonic mean of 14.7. Their density-of-states mass, that of one band with both spins which would hold as many carriers as all their valleys do, is 9.35 mₑ. Two bands of one spin meet at the edge. The other spin's edge lies about 0.07 eV lower.", "HSE06 puts the valence top at zone-boundary point k = (0.5, 0, 0), so the holes' masses may differ from these.", "The remaining notes are on the crystal's structure and ground state.", "The magnetic order is undecided, since the lowest states are too close to rank with confidence."], "on_the_method": {"known_error": "We have no test on magnets or on bands as narrow as its electrons' and holes', whose masses depend strongly on the functional and the U, and whose real carriers often hop as small polarons."}}, "run_times": {"this_property": ["r²SCAN+U single point with band energies, 6 runs (50 atoms, 90 k-points, spin-polarised): from 36 s (bands at 2 k-points) to 2.9 min (bands at 320 k-points) on 16 vCPUs (AMD EPYC), summing to 10 min.", "BoltzTraP2, band interpolation and Boltzmann transport (50 atoms, 26 bands, 173 irreducible k-points): 6 s on 4 vCPUs (Intel Xeon).", "Together these used 2.7 vCPU-hours."]}}